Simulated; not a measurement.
{"formula": "Rb3Cu2Br2Cl5", "space_group": "I4/mmm", "property": "band gap", "method": {"name": "HSE06, without phonons or spin–orbit coupling", "program": "dft", "known_error": "In our tests on 44 magnetic insulators of 3d metals, HSE06 missed the measured gap, mostly an edge of absorption, by 0.7 eV on average, and was usually too wide."}, "notes": ["Coordinates of k are in the reciprocal axes of the conventional cell.", "The remaining notes are on the crystal's structure and ground state.", "Without a U, r²SCAN+rVV10 can turn an insulating oxide or halide with moments into a metal.", "r²SCAN+rVV10 can give a metal moments that are too large, or that the real one lacks, and can choose the wrong order."], "structure": {"cell": {"a": 4.893, "c": 25.805}, "sites": [["Rb", "2a", 0, 0, 0], ["Rb", "4e", 0, 0, 0.1766], ["Cu", "4e", 0, 0, 0.4076], ["Br", "4e", 0, 0, 0.3097], ["Cl", "2b", 0, 0, 0.5], ["Cl", "8g", 0, 0.5, 0.0903]], "relaxed_in": "r²SCAN+rVV10", "starting_structure": "a calculated one from the Alexandria database"}, "values": {"band_gap_eV": 0.26, "gap_type": "indirect", "valence_top_at": "zone-boundary point k = (0.5, 0.5, 0)", "conduction_bottom_at": "Γ", "least_direct_gap_eV": 1.46, "least_direct_gap_at": "zone-boundary point k = (0.5, 0.5, 0.5)", "sizes_of_the_largest_moments_within_atomic_spheres_μB": {"Cu": 0.67}}, "ground_state": {"method": "r²SCAN+rVV10", "program": "dft", "energy_above_hull_meV_per_atom": 17, "band_gap_eV": 0.0, "magnetic_order": "antiferromagnetic"}, "run_times": {"this_property": ["HSE06 single point with band energies, 4 runs (12 atoms, 64 k-points, spin-polarised): from 40 s (bands at 2 k-points) to 1.8 min (bands at 4 k-points) on 16 vCPUs, summing to 5.5 min.", "HSE06 single point with band energies (12 atoms, 64 k-points, bands at 2 k-points, spin-polarised): 73 s on 32 vCPUs (Intel Xeon).", "PBEsol+U single point, 6 runs (12 atoms, 9 k-points, spin-polarised): 9 to 14 s each on 4 vCPUs (Intel Xeon), summing to 77 s.", "PBEsol+U search for the lowest filling of the orbitals (12 atoms, 9 k-points, spin-polarised, light settings): 56 s on 4 vCPUs (Intel Xeon).", "Together these used 2.3 vCPU-hours."]}}